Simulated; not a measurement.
{"formula": "CeNp5P6", "space_group": "C2/m", "property": "band gap", "method": {"name": "HSE06, without phonons or spin–orbit coupling", "program": "dft", "known_error": "In our tests HSE06 closed several narrow gaps, of up to 0.3 eV, and an optical one of 0.75 eV. A zero can also be false where the real crystal has a lower symmetry."}, "notes": ["The run keeps the crystal's symmetry, so it could miss a gap that needs orbitals or charges to order.", "The remaining notes are on the crystal's structure and ground state.", "r²SCAN leaves the 4f electron of trivalent Ce at the Fermi level, which can make an insulator a metal. A partly filled 4f shell has several states in r²SCAN, and a calculation can end in one that is up to 0.1 eV per atom above the lowest.", "A partly filled 5f shell has several states in r²SCAN, and a calculation can end in one that is up to 0.1 eV per atom above the lowest, with another gap and another ranking of the magnetic orders. In our tests, r²SCAN's volumes for metals with moments on uranium, plutonium or americium ran from 6% too small to 15% too large.", "The ground state's moments on neptunium are the spins alone, without the orbital moments that spin–orbit coupling brings. The real moments on neptunium, and their order, may be quite different, and in many such metals they vanish.", "Spin–orbit coupling, which is left out, splits the 5f bands of neptunium, and DFT can miss strong correlation in them, so the real states at the Fermi level may be quite different.", "r²SCAN can give a metal moments that are too large, or that the real one lacks, and can choose the wrong order."], "caution": "Some of these results are doubtful; see the notes after them.", "structure": {"cell": {"a": 7.027, "b": 12.385, "c": 7.135, "beta": 109.83}, "sites": [["Ce", "2a", 0, 0, 0], ["Np", "2d", 0, 0.5, 0.5], ["Np", "4g", 0, 0.3323, 0], ["Np", "4h", 0, 0.1653, 0.5], ["P", "4i", 0.2541, 0, 0.7486], ["P", "8j", 0.2467, 0.3317, 0.7476]], "relaxed_in": "r²SCAN", "starting_structure": "a calculated one from the Alexandria database"}, "values": {"band_gap_eV": 0.0}, "ground_state": {"method": "r²SCAN", "program": "dft", "energy_above_hull_meV_per_atom": 0, "band_gap_eV": 0.0, "magnetic_order": "ferrimagnetic", "kind_of_order_is_decided_in_this_method": false}, "notes_on_the_results": {"notes": ["Neither spin has a gap at the Fermi level in HSE06.", "The moments change markedly in HSE06: one on Ce is 0.99 μB and has turned over, against 0.81 μB in r²SCAN.", "The remaining notes are on the crystal's structure and ground state.", "The magnetic order is undecided, since the lowest states are too close to rank with confidence."]}, "run_times": {"this_property": ["HSE06 single point with band energies (12 atoms, 4×4×4 k-mesh, bands at 10 k-points, spin-polarised): 36 min on 16 vCPUs (Intel Xeon).", "HSE06 single point with band energies (12 atoms, 4×4×4 k-mesh, bands at 10 k-points, spin-polarised): 15 min on 32 vCPUs (AMD EPYC).", "PBEsol+U single point, 3 runs (12 atoms, 8 k-points, spin-polarised): 12 to 72 s each on 4 vCPUs (AMD EPYC), summing to 2.3 min.", "PBEsol+U search for the lowest filling of the orbitals (12 atoms, 8 k-points, spin-polarised, light settings): 31 s on 4 vCPUs (AMD EPYC).", "Together these used 18 vCPU-hours."]}}